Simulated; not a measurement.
{"formula": "MnCu6Au5", "space_group": "Immm", "property": "plasma frequency and Fermi velocity", "method": {"name": "r²SCAN", "program": "The DFT code and BoltzTraP2 26.3.1", "known_error": "In our tests on 28 metals, its plasma frequencies missed the measured ones by 13% in the median and were mostly too high, most of all in the magnets Fe and FeSn, at 1.7 and 2.6 times the measured."}, "notes": ["BoltzTraP2 interpolated the bands from 11197 irreducible k-points. The sums over the Fermi surface are at 300 K, without spin–orbit coupling. The plasma frequency is Drude's, unscreened. All electrons are taken to have one mean free path λ, which isn't calculated. Correlations that make electrons heavier are left out.", "These are the figures of the magnetic order that is given, and can change much with that order.", "The remaining notes are on the crystal's structure and ground state.", "r²SCAN can give a metal moments that are too large, or that the real one lacks, and can choose the wrong order."], "caution": "The crystal's structure or ground state is in some doubt; see the notes after the results.", "values": {"plasma_frequency_eV": 6.55, "rms_fermi_velocity_1e5_m_per_s": 8.47, "resistivity_times_mean_free_path_1e-16_ohm_m2": 10.6, "lowest_plasma_frequency_eV": 6.43, "highest_plasma_frequency_eV": 6.74, "resistivity_times_mean_free_path_along_best_axis_1e-16_ohm_m2": 10.4, "resistivity_times_mean_free_path_along_worst_axis_1e-16_ohm_m2": 10.7, "spin_polarisation_of_current_percent": 40}, "structure": {"cell": {"a": 3.94, "b": 7.298, "c": 11.975}, "sites": [["Mn", "2a", 0, 0, 0], ["Cu", "4h", 0, 0.2464, 0.5], ["Cu", "8l", 0, 0.251, 0.1664], ["Au", "2d", 0.5, 0, 0.5], ["Au", "4i", 0, 0, 0.33], ["Au", "4j", 0.5, 0, 0.1578]], "relaxed_in": "r²SCAN", "starting_structure": "a calculated one from the Alexandria database"}, "ground_state": {"method": "r²SCAN", "program": "dft", "energy_above_hull_meV_per_atom": 33, "magnetic_order": "ferromagnetic", "kind_of_order_is_decided_in_this_method": false}, "notes_on_the_results": {"notes": ["The plasma frequency is 6.74 eV along b, 6.47 along c and 6.43 along a, with a root mean square of 6.55.", "The resistivity times λ is 10.4 × 10⁻¹⁶ Ω m² along b, 10.6 along a and 10.7 along c, with a harmonic mean of 10.6.", "The mean plasma frequency is 5.47 eV for the majority spin and 3.59 eV for the minority spin, which add in squares. In these sums the two spins have 0.14 and 0.19 states per eV and atom, with root-mean-square velocities of 10.8 and 6.14 × 10⁵ m/s. With one relaxation time, the current's spin polarisation is 40%, in favour of the majority spin.", "The remaining notes are on the crystal's structure and ground state.", "The magnetic order is undecided, since the lowest states are too close to rank with confidence."]}, "run_times": {"this_property": ["r²SCAN single point with band energies, 56 runs (12 atoms, 540 k-points, spin-polarised): from 30 s (bands at 320 k-points) to 3.7 min (bands at 350 k-points) on 16 vCPUs, summing to 54 min.", "BoltzTraP2, band interpolation and Boltzmann transport, 4 runs (12 atoms): from 24 s (12 bands, 78 irreducible k-points) to 38 s (13 bands, 524 irreducible k-points) on 4 vCPUs (Intel Xeon), summing to 2.1 min.", "BoltzTraP2, band interpolation and Boltzmann transport, 2 runs (12 atoms, 14 bands): 1.8 min (3,789 irreducible k-points) and 9.5 min (11,197 irreducible k-points) on 32 vCPUs (AMD EPYC).", "Together these used 21 vCPU-hours."]}}